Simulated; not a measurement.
{"formula": "Mg3Bi2", "space_group": "P-3m1", "property": "relaxed structure and ground state", "method": {"name": "optB86b-vdW", "program": "VASP 6.6.1", "in_general": "The crystal is relaxed with density functional theory in VASP, a plane-wave PAW code, using optB86b-vdW, a nonlocal van der Waals functional, with spin. DFT starts from a learned potential's guess (PET-MAD or PET-OMat) where that lies near the starting structure, and from the starting structure too where the guess goes far. A few collinear magnetic orders are tried wherever a moment survives, and the relaxation keeps the starting symmetry unless such an order lowers it. All this is at 0 K, for perfectly ordered crystals, without zero-point energy, spin–orbit coupling or a Hubbard U. VASP gives the energies, forces and stresses, and our own optimiser moves the atoms and the cell, with the stress corrected for the finite cutoff."}, "structure": {"cell": {"a": 4.672, "c": 7.408}, "sites": [["Mg", "1a", 0, 0, 0], ["Mg", "2d", "1/3", "2/3", 0.3732], ["Bi", "2d", "1/3", "2/3", 0.78]], "relaxed_in": "optB86b-vdW", "starting_structure": "a calculated one from the Materials Project", "before_relaxation": {"space_group": "P-3m1", "cell": {"a": 4.676, "c": 7.407}, "sites": [["Mg", "1a", 0, 0, 0], ["Mg", "2d", "1/3", "2/3", 0.37], ["Bi", "2d", "1/3", "2/3", 0.777]]}}, "values": {"volume_Å3_per_atom": 28.01, "density_g_per_cm3": 5.82, "formation_energy_eV_per_atom": -0.248, "band_gap_eV": 0.0, "magnetic_order": "none"}, "notes_on_the_results": {"notes": ["Relaxed Mg₃Bi₂: space group P-3m1, 5 atoms in the primitive cell, 28.01 Å³ per atom, 5.82 g/cm³", "Neighbours: Mg1 has 6 Bi at 3.15 Å [octahedron, angles 84 to 96°]. Mg2 has 4 Bi (3 at 2.93 and 1 at 3.01 Å) and 3 Mg at 3.29 Å. Bi has 7 Mg (3 at 2.93, 1 at 3.01 and 3 at 3.15 Å).", "Formation energy: −0.248 eV per atom, from hcp Mg (space group P6_3/mmc) and rhombohedral Bi (space group R-3m).", "Magnetism: no moments survive from a start with parallel spins.", "Band gap (optB86b-vdW): none, as the valence and conduction bands overlap, by at least 0.07 eV. The density of states at the Fermi level, averaged over about 0.1 eV, is 0.04 per eV per atom."]}, "run_times": {"this_calculation": ["VASP, optB86b-vdW single point, 2 runs (5 atoms): 28 s (36 k-points, spin-polarised, light settings) and 35 s (196 k-points) on 16 vCPUs (AMD EPYC).", "The learned potential PET-OMat, finite-difference Hessian to precondition DFT's relaxation, 2 runs (5 atoms): 12 to 13 s each on 4 vCPUs (AMD EPYC).", "VASP, optB86b-vdW relaxation, 2 runs (5 atoms, 3 steps): 67 s (100 k-points) and 98 s (196 k-points) on 16 vCPUs (AMD EPYC).", "VASP, optB86b-vdW single point with band energies (5 atoms, 196 k-points, bands at 513 k-points): 2.8 min on 16 vCPUs (AMD EPYC).", "Together these used 1.8 vCPU-hours."]}}